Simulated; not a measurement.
{"formula": "TaMo2Te6", "space_group": "C2/m", "property": "orbital make-up of the electronic states", "method": {"name": "r²SCAN+rVV10, with Löwdin's projections of the states", "program": "our DFT code", "known_error": "In our tests on 61 crystals, our DFT code and VASP agreed within 0.05 eV on a centre and 1 point on a share nine times in ten, but another choice of orbitals often changes a share by 10 to 60% of itself, and typically moves a centre by 0.1 eV, or by 0.3 for an early metal's d and 0.7 for a metal's p."}, "notes": ["Our DFT code projects the states on free atoms' orbitals, made orthogonal by Löwdin's method, and our own script averages over energy, so counts and shares are approximate.", "A shell's centre is the mean energy of the middle 80% of its filled states, over all its element's atoms, and its marks are the means around their 10% and 90% points. Its count includes its share of the bonds, so a formally empty shell has one too.", "Energies are from the Fermi level, and states are counted down to −17 eV. A shell may have gaps between its marks, so its centre is a mean and needn't be a level. Weight in a distant band can pull a mark far out, and the centre too.", "Densities of states are of both spins, and are converged to about 5%, except beside narrow peaks and in dips. Those at the Fermi level are averaged over about 0.1 eV, so beside a steep edge they take in its tail.", "The rest of the states lies in shells that aren't named, such as most elements' outer s, or in no orbital, as between the atoms. Most metals' empty p shells aren't projected on, so their neighbours' counts and shares take in part of that weight.", "These states are calculated without spin–orbit coupling, which would split Ta 5d and Te 5p."], "caution": "The crystal's structure or ground state is in some doubt; see the notes after the results.", "values": {"filled_shells": {"Ta 5d": {"electrons_per_atom": 4.2, "centre_eV": -2.73, "lower_mark_eV": null, "upper_mark_eV": -0.8}, "Mo 4d": {"electrons_per_atom": 5.4, "centre_eV": -2.68, "lower_mark_eV": -6.4, "upper_mark_eV": -0.8}, "Te 5s": {"electrons_per_atom": 1.8, "centre_eV": -11.65, "lower_mark_eV": -12.8, "upper_mark_eV": -7.3}, "Te 5p": {"electrons_per_atom": 4.1, "centre_eV": -3.39, "lower_mark_eV": -5.5, "upper_mark_eV": -1.2}}, "states_at_the_fermi_level_per_eV_per_atom": 0.21, "mean_states_per_eV_per_atom_in_ranges_from_the_fermi_level": {"−1.5 to 0 eV": 0.56, "−0.3 to 0 eV": 0.28, "0 to 0.3 eV": 0.31, "0 to 1.5 eV": 0.55}, "shares_at_the_fermi_level_percent": {"Mo 4d": 47, "Te 5p": 40, "Ta 5d": 9, "Te 5s": 1, "the rest": 3}, "states_at_the_fermi_level_per_eV_per_atom_of_its_element": {"Ta 5d": 0.18, "Mo 4d": 0.44, "Te 5s": 0.004, "Te 5p": 0.13}}, "structure": {"cell": {"a": 15.524, "b": 3.575, "c": 9.648, "beta": 117.17}, "sites": [["Ta", "2a", 0, 0, 0], ["Mo", "4i", 0.3643, 0, 0.7121], ["Te", "4i", 0.0111, 0, 0.3032], ["Te", "4i", 0.2929, 0, 0.3857], ["Te", "4i", 0.3535, 0, 0.9756]], "relaxed_in": "r²SCAN+rVV10", "starting_structure": "a calculated one from the Open Quantum Materials Database"}, "ground_state": {"method": "r²SCAN+rVV10", "program": "our DFT code", "energy_above_hull_meV_per_atom": 60, "magnetic_order": "antiferromagnetic", "kind_of_order_is_decided_in_this_method": false}, "notes_on_the_results": {"notes": ["Part of Ta 5d lies far down, among the s bands, which pull its lower mark down to −7.3 eV, so that isn't given as a value.", "Within 1.5 eV of the Fermi level the density of states, per eV and atom and averaged over about 0.1 eV, is highest (0.99) at −1.35 eV. Within 1.5 eV of the Fermi level it is lowest (0.20) at −0.05 eV.", "The remaining notes are on the crystal's structure and ground state.", "The magnetic order is undecided, since the lowest states are too close to rank with confidence. Only some starts reach its moments, and DFT often gives such a metal moments that the real one lacks, so this one's may not be real."]}, "run_times": {"this_property": ["Our DFT code, r²SCAN+rVV10 single point with density of states (18 atoms, 100 k-points, 720-point k-mesh for the density of states, spin-polarised): 4.4 min on 16 vCPUs (AMD EPYC)."]}}